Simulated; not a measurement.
{"formula": "AgPS", "space_group": "Pnma", "property": "infrared spectrum", "method": {"name": "r²SCAN, from the harmonic vibrations at Γ and the Born charges", "program": "dft", "known_error": "In our tests of r²SCAN on 200 measured infrared and Raman lines of 41 crystals, half of the frequencies were within 1.6% and nine in ten within 7%, soft ones worst, but no intensity was compared with a measurement."}, "notes": ["By symmetry, the optical modes are 6Ag + 3B1g + 6B2g + 3B3g, seen in Raman spectra alone; 5B1u + 2B2u + 5B3u, seen in infrared spectra alone; and 3Au, seen in neither.", "Only a few kinds of bond are examined in naming a mode's motion, so it may also stretch others.", "The lines are at their harmonic, transverse frequencies. Stability away from Γ wasn't calculated. Intensities are areas, averaged over directions and for a mole of the formula as it's written. A relative one has the largest as 100, and is null where symmetry forbids the line. Brackets give the direction of the field that is absorbed. Only the main shares of the kinetic energy are given.", "The remaining notes are on the crystal's structure and ground state.", "r²SCAN puts Cu's and Ag's filled d levels too high, so such a compound's gap is typically 0.6 to 1.1 eV too narrow, and can close."], "caution": "Some of these results are doubtful; see the notes after them.", "values": {"infrared_active_lines": 12, "strongest_line_cm-1": 497, "its_intensity_km_per_mol": 152, "total_intensity_km_per_mol": 347, "highest_polar_longitudinal_frequency_cm-1": 527, "lines": [{"frequency_cm-1": 16, "symmetry": "Au", "relative_intensity": null, "raman_active": false, "kinetic_energy": "Ag 76%, S 15%"}, {"frequency_cm-1": 33, "symmetry": "B1g", "relative_intensity": null, "raman_active": true, "kinetic_energy": "Ag 91%"}, {"frequency_cm-1": 40, "symmetry": "B3g", "relative_intensity": null, "raman_active": true, "kinetic_energy": "Ag 91%"}, {"frequency_cm-1": 48, "symmetry": "Ag", "relative_intensity": null, "raman_active": true, "kinetic_energy": "Ag 89%"}, {"frequency_cm-1": 51, "symmetry": "B3u (∥ a)", "relative_intensity": 1, "raman_active": false, "kinetic_energy": "Ag 60%, P 24%, S 16%"}, {"frequency_cm-1": 61, "symmetry": "Au", "relative_intensity": null, "raman_active": false, "kinetic_energy": "P 90%"}, {"frequency_cm-1": 71, "symmetry": "B1u (∥ c)", "relative_intensity": 1, "raman_active": false, "kinetic_energy": "Ag 91%"}, {"frequency_cm-1": 74, "symmetry": "B2u (∥ b)", "relative_intensity": 3, "raman_active": false, "kinetic_energy": "P 79%, Ag 21%"}, {"frequency_cm-1": 89, "symmetry": "B2g", "relative_intensity": null, "raman_active": true, "kinetic_energy": "Ag 99%"}, {"frequency_cm-1": 105, "symmetry": "B2g", "relative_intensity": null, "raman_active": true, "kinetic_energy": "Ag 95%"}, {"frequency_cm-1": 105, "symmetry": "Ag", "relative_intensity": null, "raman_active": true, "kinetic_energy": "Ag 94%"}, {"frequency_cm-1": 116, "symmetry": "B2u (∥ b)", "relative_intensity": 19, "raman_active": false, "kinetic_energy": "S 81%, Ag 16%"}, {"frequency_cm-1": 123, "symmetry": "B3u (∥ a)", "relative_intensity": 13, "raman_active": false, "kinetic_energy": "Ag 50%, S 27%, P 23%"}, {"frequency_cm-1": 130, "symmetry": "Au", "relative_intensity": null, "raman_active": false, "kinetic_energy": "S 85%"}, {"frequency_cm-1": 136, "symmetry": "B1u (∥ c)", "relative_intensity": 5, "raman_active": false, "kinetic_energy": "S 41%, P 39%, Ag 20%"}, {"frequency_cm-1": 141, "symmetry": "B3g", "relative_intensity": null, "raman_active": true, "kinetic_energy": "S 87%"}, {"frequency_cm-1": 154, "symmetry": "B1g", "relative_intensity": null, "raman_active": true, "kinetic_energy": "S 88%"}, {"frequency_cm-1": 213, "symmetry": "B2g", "relative_intensity": null, "raman_active": true, "kinetic_energy": "S 77%, P 22%"}, {"frequency_cm-1": 214, "symmetry": "Ag", "relative_intensity": null, "raman_active": true, "kinetic_energy": "S 67%, P 22%"}, {"frequency_cm-1": 223, "symmetry": "B1u (∥ c)", "relative_intensity": 5, "raman_active": false, "kinetic_energy": "S 42%, P 37%, Ag 21%"}, {"frequency_cm-1": 229, "symmetry": "B3u (∥ a)", "relative_intensity": 3, "raman_active": false, "kinetic_energy": "S 41%, P 34%, Ag 26%"}, {"frequency_cm-1": 261, "symmetry": "Ag", "relative_intensity": null, "raman_active": true, "kinetic_energy": "S 77%, P 18%"}, {"frequency_cm-1": 263, "symmetry": "B1u (∥ c)", "relative_intensity": 30, "raman_active": false, "kinetic_energy": "P 48%, S 48%"}, {"frequency_cm-1": 268, "symmetry": "B3u (∥ a)", "relative_intensity": 0, "raman_active": false, "kinetic_energy": "S 51%, P 48%"}, {"frequency_cm-1": 277, "symmetry": "B2g", "relative_intensity": null, "raman_active": true, "kinetic_energy": "S 77%, P 19%"}, {"frequency_cm-1": 379, "symmetry": "B3g", "relative_intensity": null, "raman_active": true, "kinetic_energy": "P 96%"}, {"frequency_cm-1": 383, "symmetry": "B1g", "relative_intensity": null, "raman_active": true, "kinetic_energy": "P 97%"}, {"frequency_cm-1": 462, "symmetry": "B2g", "relative_intensity": null, "raman_active": true, "kinetic_energy": "P 91%"}, {"frequency_cm-1": 466, "symmetry": "Ag", "relative_intensity": null, "raman_active": true, "kinetic_energy": "P 94%"}, {"frequency_cm-1": 497, "symmetry": "B3u (∥ a)", "relative_intensity": 100, "raman_active": false, "kinetic_energy": "P 53%, S 47%", "motion": "stretches P–S"}, {"frequency_cm-1": 499, "symmetry": "B2g", "relative_intensity": null, "raman_active": true, "kinetic_energy": "P 66%, S 34%", "motion": "stretches P–S"}, {"frequency_cm-1": 512, "symmetry": "Ag", "relative_intensity": null, "raman_active": true, "kinetic_energy": "P 60%, S 40%", "motion": "stretches P–S"}, {"frequency_cm-1": 520, "symmetry": "B1u (∥ c)", "relative_intensity": 48, "raman_active": false, "kinetic_energy": "P 50%, S 50%", "motion": "stretches P–S"}]}, "structure": {"cell": {"a": 11.992, "b": 3.541, "c": 5.878}, "sites": [["Ag", "4c", 0.1468, 0.25, 0.0913], ["P", "4c", 0.0013, 0.25, 0.3739], ["S", "4c", 0.3428, 0.25, 0.2666]], "relaxed_in": "r²SCAN", "starting_structure": "a calculated one from the Alexandria database"}, "ground_state": {"method": "r²SCAN", "program": "dft", "energy_above_hull_meV_per_atom": 35, "magnetic_order": "none"}, "notes_on_the_results": {"notes": ["The Born charges, as means over directions and each element's atoms, are 0.93 for Ag, 0.54 for P and −1.47 for S. A line's dipole needn't follow from the mean Born charges, since their principal values run from 0.47 to 1.28 for Ag, from −0.17 to 1.48 for P and from −2.49 to −0.87 for S.", "The lowest vibration at Γ, at 16 cm⁻¹, is too near zero to tell whether the crystal would distort."]}, "run_times": {"this_property": ["r²SCAN DFPT Γ-point phonons, permittivity and Born charges with their ground state (12 atoms, 160 k-points, further k-points of its own for the field's response): 1.7 min on 16 vCPUs (AMD EPYC)."]}}